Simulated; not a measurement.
{"fragment": "SiClI3", "formula": "SiClI3", "face": "MnP-type RhSi(011)", "about": "Part of a network of reactions for the thermal atomic layer deposition of RhSi on itself. The slab was cut from the crystal at rev-vdW-DF2's lattice (a = 5.570, b = 3.107, c = 6.393 Å), and is 7.0 Å thick, with its lowest 50% of atoms held and Si outermost. In rev-vdW-DF2 it had the lowest surface energy of 38 endings of 9 low-index faces that aren't polar, each in its smallest cell, at chemical potentials midway between those of the film's equilibria with its two neighbouring solids. In rev-vdW-DF2's tests of this slab with Cl, CO and an adatom, a finer k-mesh than the energies' moved an energy of adsorption by up to 0.02 eV (1.2%), and more held layers by 0.05 eV (3.8%), where the percentages are of those energies' mean size. The film is taken to be this form of the crystal, though it may grow in another, or be amorphous.", "method": "Plane-wave PAW DFT. rev-vdW-DF2 made the structures and vibrations, from starts that learned potentials proposed, and r²SCAN+rVV10, optB88-vdW and RPBE are single points on those structures. optB88-vdW is close kin to rev-vdW-DF2, so their agreement shows little, and RPBE has no dispersion, so it binds large fragments too weakly. A star marks what is adsorbed. Each fragment is alone in its cell on a clean face, where a film that grows is crowded and rough. Energies are electronic, with no zero-point energy unless they say so. The slab is Rh48Si48, with its lowest 48 atoms held, in a cell of 1.58 nm² by 25 Å, with a dipole correction. Its k-mesh is 2×2 shifted for structures and 2×2 shifted for energies, which are extrapolated from a Gaussian smearing of 0.2 eV. Each energy had a search for lower electronic states. rev-vdW-DF2's also tested for a magnet, and the other methods have spin only where it found one. Free molecules and solids were relaxed in rev-vdW-DF2 too, in cells and meshes of their own, and each method has one cutoff for them and the slab. Atoms count as bonded within 1.22 times the sum of their covalent radii plus 0.1 Å, and hollows of different stacking aren't told apart. Wavenumbers are with the slab held still, so by the reduced mass the stretch of a bond to one of its atoms is too low, by up to about half where that atom is much the lighter.", "search": "The learned potential PET-MAD relaxed 112 starts, which were made by bringing the free molecule down onto the face, so a form that lies behind a barrier isn't among them. It then tried 96 changes to the lowest. Another learned potential relaxed 144 more starts. DFT relaxed 5 of the proposed structures.", "known_errors": ["Against 9 binding energies of H, O and small molecules on Ru, Rh and Ir, derived from measurements, the mean absolute error was 0.33 eV (29% of the mean size) in rev-vdW-DF2, 0.49 (43%) in r²SCAN+rVV10, 0.33 (29%) in optB88-vdW and 0.29 (25%) in RPBE. In rev-vdW-DF2, all of them were too strong. RPBE's error is mostly that of NH₃ and two alkanes, which it binds too weakly or not at all. In rev-vdW-DF2, 7 differences between them of over 0.2 eV (0.61 on average) were 25% off, and 100% had the right sign. So rev-vdW-DF2 missed our pass mark (0.2 eV and 25%, with differences under 50% off and 85% right in sign). Trends between faces are barely tested. No measured case had a halogen, a precursor or a large ligand, or was on Mo or a compound.", "A random 75 early fragments were searched again, about three times as hard and from another seed. In rev-vdW-DF2 that found a state over 0.1 eV lower (3% of a mean formation energy) in 6 of them, by at most 0.8 eV. The larger ones among them had had about 50 to 65 starts on PET-MAD, where later ones have 112."], "adsorption_energy_eV": {"reaction": "SiClI3(g) → SiClI3*", "rev-vdW-DF2": -0.95, "r²SCAN+rVV10": -0.96, "optB88-vdW": -1.04, "RPBE": 0.43, "range": "1.47 eV, 174% of their mean size (0.09 eV without RPBE)", "signs": "differ, but only by RPBE's"}, "formation_energy_eV": {"reaction": "HCl(g) + SiH4(g) + 3 HI(g) → SiClI3* + 4 H2(g)", "rev-vdW-DF2": -3.71, "r²SCAN+rVV10": -3.82, "optB88-vdW": -3.88, "RPBE": -1.97, "range": "1.91 eV, 57% of their mean size (0.17 eV without RPBE)", "signs": "agree"}, "desorption": {"about": "Whole, by detailed balance with an ideal gas, assuming that every collision sticks with no barrier, on 15 sites a nm². It may react sooner. The adsorbate's atoms vibrate harmonically on a rigid slab, with imaginary modes and those under 50 cm⁻¹ raised to that, which understates the entropy of what is loosely bound.", "°C": [200, 300, 400], "rev-vdW-DF2_zero_point_change_on_adsorbing_eV": 0.0, "free_energy_of_adsorption_at_10_Pa_eV": {"rev-vdW-DF2": [0.36, 0.62, 0.88], "r²SCAN+rVV10": [0.35, 0.62, 0.87], "optB88-vdW": [0.27, 0.53, 0.79]}, "log10_rate_constant_per_s": {"rev-vdW-DF2": [7.4, 9.0, 10.1], "r²SCAN+rVV10": [7.4, 9.0, 10.0], "optB88-vdW": [6.5, 8.2, 9.4], "range": [0.9, 0.8, 0.7]}, "unbound_at_this_structure_or_too_weakly_bound_for_a_rate_in": ["RPBE"]}, "in_rev-vdW-DF2": {"bonded": "I to 1 Rh (×2)", "bonds_to_the_slab_Å": {"I4–Rh(s)": [3.06], "I5–Rh(s)": [2.92]}, "own_bonds_Å": {"Cl1–Si2": 2.07, "Si2–I3": 2.49, "Si2–I4": 2.52, "Si2–I5": 2.53}, "bader_charge_e": 0.03, "bader_charges_e": {"Cl1": -0.71, "Si2": 1.6, "I3": -0.34, "I4": -0.28, "I5": -0.23}, "work_function_eV": {"clean": 4.84, "with_it": 4.6}, "d_band_centre_of_the_bonded_atoms_when_clean_eV": -2.07, "largest_move_of_a_slab_atom_Å": 0.12, "wavenumbers_cm-1": "13 23 27 31 38 49 63 65 89 97 106 150 327 350 517", "poses_and_their_eV_above_it_on_the_structures_mesh": [["I to 1 Rh (×2)", 0.0], ["I to 1 Rh; I to 1 Si", 0.19]], "structure_Å": "Cl1 0.00 0.00 5.46; Si2 0.40 -0.30 3.46; I3 2.43 -1.74 3.24; I4 -1.62 -1.35 2.38; I5 0.77 1.84 2.17; Rh(s) -2.19 -0.26 -0.43; Rh(s) 1.98 1.28 -0.42"}, "doubts": ["Some of these results are doubtful; see the notes after them."], "notes_on_the_results": {"doubts": ["In DFT 1 of its 5 starts didn't stay whole, and the lowest of those became SiClI2* + I*, so this minimum may be a high and short-lived one, whose energy is no guide to how strongly the face binds it."]}, "run_times": ["a search for a fragment's poses with the learned potential PET-MAD (101 atoms): 569 s on 16 vCPUs (AMD EPYC).", "relaxations with a learned potential, and not DFT (101 atoms): 19 s on one shared H100.", "rev-vdW-DF2 relaxation of a slab, 6 runs (96 to 101 atoms): 34 to 800 s each on 16 vCPUs (AMD EPYC, Intel Xeon).", "rev-vdW-DF2 single point on a slab, with a search for lower electronic states, 3 runs (96 to 101 atoms): 30 to 374 s each on 16 vCPUs (AMD EPYC, Intel Xeon).", "r²SCAN+rVV10 single point on a slab, with a search for lower electronic states, 2 runs (96 to 101 atoms): 138 to 164 s each on 16 vCPUs (AMD EPYC).", "optB88-vdW single point on a slab, with a search for lower electronic states, 2 runs (96 to 101 atoms): 26 to 80 s each on 16 vCPUs (AMD EPYC, Intel Xeon).", "RPBE single point on a slab, with a search for lower electronic states, 2 runs (96 to 101 atoms): 19 to 64 s each on 16 vCPUs (AMD EPYC, Intel Xeon).", "rev-vdW-DF2 force constants of an adsorbate by finite differences in the DFT code (101 atoms): 427 s on 16 vCPUs (AMD EPYC)."]}